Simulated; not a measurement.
{"fragment": "CH3C", "formula": "C2H3", "face": "Ir(100)", "about": "Part of a network of reactions for the thermal atomic layer deposition of Ir on itself. The slab was cut from the crystal at rev-vdW-DF2's lattice (a = 3.859 Å), and is 7.7 Å thick, with its lowest 60% of atoms held. In rev-vdW-DF2 its surface energy is 22% above that of the lowest face that was tried, (111). In rev-vdW-DF2's tests of this slab with Cl, CO and an adatom, a finer k-mesh than the energies' moved an energy of adsorption by up to 0.009 eV (0.5%), a wider cell (where the site was the same) by 0.02 eV (0.9%), and more held layers by 0.06 eV (3.3%), where the percentages are of those energies' mean size. This face is as it was cut. A real clean Ir(100) takes on a denser, nearly hexagonal top layer, which many adsorbates undo, and which wasn't calculated.", "method": "Plane-wave PAW DFT. rev-vdW-DF2 made the structures and vibrations, from starts that learned potentials proposed, and r²SCAN+rVV10, optB88-vdW and RPBE are single points on those structures. optB88-vdW is close kin to rev-vdW-DF2, so their agreement shows little, and RPBE has no dispersion, so it binds large fragments too weakly. A star marks what is adsorbed. Each fragment is alone in its cell on a clean face, where a film that grows is crowded and rough. Energies are electronic, with no zero-point energy unless they say so. The slab is Ir80, with its lowest 48 atoms held, in a cell of 1.19 nm² by 25 Å, with a dipole correction. Its k-mesh is 2×2 shifted for structures and 3×3 shifted for energies, which are extrapolated from a Gaussian smearing of 0.2 eV. Each energy had a search for lower electronic states. rev-vdW-DF2's also tested for a magnet, and the other methods have spin only where it found one. Free molecules and solids were relaxed in rev-vdW-DF2 too, in cells and meshes of their own, and each method has one cutoff for them and the slab. Atoms count as bonded within 1.22 times the sum of their covalent radii plus 0.1 Å, and hollows of different stacking aren't told apart. Wavenumbers are with the slab held still, so by the reduced mass the stretch of a bond to one of its atoms is too low, by up to about half where that atom is much the lighter.", "search": "The learned potential PET-MAD relaxed 40 starts, which were made by docking it at random sites. It then tried 16 changes to the lowest. Another learned potential relaxed 96 more starts. DFT relaxed 3 of the proposed structures.", "known_errors": ["Against 9 binding energies of H, O and small molecules on Ru, Rh and Ir, derived from measurements, the mean absolute error was 0.33 eV (29% of the mean size) in rev-vdW-DF2, 0.49 (43%) in r²SCAN+rVV10, 0.33 (29%) in optB88-vdW and 0.29 (25%) in RPBE. In rev-vdW-DF2, all of them were too strong. RPBE's error is mostly that of NH₃ and two alkanes, which it binds too weakly or not at all. In rev-vdW-DF2, 7 differences between them of over 0.2 eV (0.61 on average) were 25% off, and 100% had the right sign. So rev-vdW-DF2 missed our pass mark (0.2 eV and 25%, with differences under 50% off and 85% right in sign). Trends between faces are barely tested. No measured case had a halogen, a precursor or a large ligand, or was on Mo or a compound.", "A random 75 early fragments were searched again, about three times as hard and from another seed. In rev-vdW-DF2 that found a state over 0.1 eV lower (3% of a mean formation energy) in 6 of them, by at most 0.8 eV. The larger ones among them had had about 50 to 65 starts on PET-MAD, where later ones have 112."], "formation_energy_eV": {"reaction": "2 CH4(g) → CH3C* + 2.5 H2(g)", "rev-vdW-DF2": 0.6, "r²SCAN+rVV10": 0.63, "optB88-vdW": 0.69, "RPBE": 1.32, "range": "0.72 eV, 89% of their mean size (0.09 eV without RPBE)", "signs": "agree"}, "in_rev-vdW-DF2": {"bonded": "C to 4 Ir", "bonds_to_the_slab_Å": {"C1–Ir(s)": [2.17, 2.17, 2.18, 2.18]}, "own_bonds_Å": {"C1–C2": 1.51, "C2–H3": 1.1, "C2–H4": 1.1, "C2–H5": 1.1}, "bader_charge_e": -0.32, "bader_charges_e": {"C1": -0.45, "C2": 0.03, "H3": 0.03, "H4": 0.03, "H5": 0.03}, "work_function_eV": {"clean": 5.81, "with_it": 5.44}, "d_band_centre_of_the_bonded_atoms_when_clean_eV": -2.02, "largest_move_of_a_slab_atom_Å": 0.06, "wavenumbers_cm-1": "61 155 157 343 346 353 968 969 1018 1335 1400 1402 2919 2988 2989", "poses_and_their_eV_above_it_on_the_structures_mesh": [["C to 4 Ir", 0.0], ["C to 2 Ir", 0.31]], "structure_Å": "C1 0.00 0.00 1.11; C2 0.01 0.00 2.62; H3 -1.02 0.00 3.02; H4 0.53 0.89 3.01; H5 0.52 -0.89 3.01; Ir(s) -1.33 -1.34 0.04; Ir(s) -1.33 1.34 0.04; Ir(s) 1.35 -1.34 0.04; Ir(s) 1.35 1.34 0.04"}, "run_times": ["a search for a fragment's poses with the learned potential PET-MAD (85 atoms): 179 s on 16 vCPUs (AMD EPYC).", "relaxations with a learned potential, and not DFT (85 atoms): 8 s on one shared H100.", "rev-vdW-DF2 relaxation of a slab, 4 runs (80 to 85 atoms): 58 to 767 s each on 16 vCPUs (Intel Xeon).", "rev-vdW-DF2 single point on a slab, with a search for lower electronic states, 3 runs (80 to 85 atoms): 29 to 1,090 s each on 16 vCPUs (AMD EPYC, Intel Xeon).", "r²SCAN+rVV10 single point on a slab, with a search for lower electronic states, 2 runs (80 to 85 atoms): 193 to 301 s each on 16 vCPUs (AMD EPYC).", "optB88-vdW single point on a slab, with a search for lower electronic states, 2 runs (80 to 85 atoms): 49 to 82 s each on 16 vCPUs (AMD EPYC, Intel Xeon).", "RPBE single point on a slab, with a search for lower electronic states, 2 runs (80 to 85 atoms): 56 to 57 s each on 16 vCPUs (AMD EPYC).", "rev-vdW-DF2 force constants of an adsorbate by finite differences in the DFT code (85 atoms): 619 s on 16 vCPUs (AMD EPYC)."]}